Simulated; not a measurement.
{"formula": "AcCuOsO6", "space_group": "P1", "property": "effective masses", "method": {"name": "r²SCAN without spin–orbit coupling or phonons, as the bare bands' conductivity masses, averaged over each edge's carriers at 300 K", "program": "The DFT code and BoltzTraP2 26.3.1"}, "notes": ["A carrier's mass is the harmonic mean over directions.", "The distance to the next band is the least at one k-point, among the states within 0.1 eV of the edge.", "Spin–orbit coupling on its heavy atoms can change the masses markedly.", "The moments are held in their order, which a real crystal may have lost at 300 K. Another order, even of nearly the same energy, can halve or double a heavy mass.", "Values are capped at 50 mₑ. A heavier mass is only rough, and the interpolation's noise can make it far too light.", "The remaining notes are on the crystal's structure and ground state.", "r²SCAN binds monovalent Cu in oxides too weakly against divalent Cu and the metal, by about 0.1 eV for each Cu atom in our test against measurement. So it makes Cu₂O unstable against CuO and Cu, though the real one is stable.", "The magnetic orders were compared without spin–orbit coupling, which is strong on Os, and can change which is lowest.", "r²SCAN can choose the wrong magnetic order, or give one to a crystal that really has none."], "caution": "Some of these results are doubtful; see the notes after them.", "values": {"electron_mass_mₑ": 4.1, "electron_masses_by_direction_mₑ": {"at 12° from a": 2.0, "at 14° from the normal to the ab plane": 4.6, "at 3° from the normal to the ac plane": "over 50"}, "electron_density_of_states_mass_mₑ": 4.5, "effective_density_of_conduction_states_at_300_K_per_cm3": 2.4e+20, "distance_to_the_next_conduction_band_of_its_spin_eV": 0.06, "hole_mass_mₑ": 11, "hole_masses_by_direction_mₑ": {"at 19° from b": 6.2, "at 20° from the normal to the ab plane": 9.6, "at 3° from the normal to the bc plane": "over 50"}, "hole_density_of_states_mass_mₑ": 9.9, "effective_density_of_valence_states_at_300_K_per_cm3": 7.8e+20, "distance_to_the_next_valence_band_of_its_spin_eV": 0.01}, "structure": {"cell": {"a": 5.199, "b": 5.226, "c": 9.236, "alpha": 85.44, "beta": 85.52, "gamma": 87.7}, "sites": [["Cu", "1a", 0, 0, 0], ["Cu", "1a", 0.0014, 0.5027, 0.5019], ["Ac", "1a", 0.4966, 0.4578, 0.845], ["Ac", "1a", 0.498, 0.944, 0.3477], ["Os", "1a", 0.0122, 0.9876, 0.6664], ["Os", "1a", 0.9999, 0.4866, 0.1679], ["O", "1a", 0.1687, 0.6331, 0.3186], ["O", "1a", 0.1906, 0.1199, 0.8195], ["O", "1a", 0.2019, 0.6918, 0.0236], ["O", "1a", 0.2057, 0.1937, 0.5206], ["O", "1a", 0.2501, 0.2368, 0.1528], ["O", "1a", 0.2644, 0.7365, 0.6422], ["O", "1a", 0.7507, 0.3914, 0.3029], ["O", "1a", 0.7737, 0.8796, 0.8043], ["O", "1a", 0.7888, 0.8119, 0.1418], ["O", "1a", 0.801, 0.3139, 0.6494], ["O", "1a", 0.8359, 0.8386, 0.5214], ["O", "1a", 0.8368, 0.335, 0.018]], "relaxed_in": "r²SCAN", "starting_structure": "a calculated one from the Alexandria database"}, "ground_state": {"method": "r²SCAN", "program": "dft", "energy_above_hull_meV_per_atom": 45, "magnetic_order": "antiferromagnetic"}, "notes_on_the_results": {"notes": ["Electrons: 1.97 mₑ at 12° from a, 4.56 at 14° from the normal to the ab plane and 81 at 3° from the normal to the ac plane, with a harmonic mean of 4.06. Their density-of-states mass, with all bands and valleys, is 4.55 mₑ. At the edge's own wavevector, the next band of its spin lies 0.11 eV higher. Among the states within 0.1 eV of the edge, that vertical distance falls to about 0.06 eV.", "Holes: 6.17 mₑ at 19° from b, 9.62 at 20° from the normal to the ab plane and 60 at 3° from the normal to the bc plane, with a harmonic mean of 10.6. Their density-of-states mass, with all bands and valleys, is 9.85 mₑ. At the edge's own wavevector, the next band of its spin lies 0.09 eV lower. Among the states within 0.1 eV of the edge, that vertical distance falls to about 0.01 eV.", "The gap of these bands, 0.28 eV, is well under HSE06's, 1.28, but HSE06 can overstate the gaps of such compounds, so either may be the nearer.", "The real crystal may be a metal, without these band edges.", "The magnetic cell is twice as large as the crystal's primitive cell. That folds the bands, so the next band can be the same one, brought from another wavevector.", "The remaining notes are on the crystal's structure and ground state.", "The crystal's relaxation began in space group C2 with 9 atoms in the primitive cell, and didn't keep that symmetry.", "The ground state's band edges weren't searched for again with spin–orbit coupling, so its gap with that may be too wide.", "Without a U, the gap in r²SCAN of a compound with moments on an open d shell can be several times too narrow."], "on_the_method": {"known_error": "We have no test on magnets or on bands as narrow as its electrons' and holes', whose masses depend strongly on the functional, and whose real carriers often hop as small polarons."}}, "run_times": {"this_property": ["r²SCAN single point with band energies, 6 runs (36 atoms, 288 k-points, spin-polarised): from 16 min (bands at 27 k-points) to 36 min (bands at 320 k-points) on 16 vCPUs (Intel Xeon), summing to 2.5 h.", "BoltzTraP2, band interpolation and Boltzmann transport (36 atoms, 16 bands, 325 irreducible k-points): 8 s on 4 vCPUs (AMD EPYC).", "Together these used 41 vCPU-hours."]}}